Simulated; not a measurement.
{"material": "amorphous Sr₀.₉Zn₀.₁O₀.₈₆N₀.₁ on monolayer WS₂", "family": "amorphous insulators on monolayer channels", "design": {"channel": "WS2", "host": "Sr", "guest": "Zn", "share": 0.1, "nitrogen": 0.1}, "what": "one periodic stack of partly crystallised Sr₀.₉Zn₀.₁O₀.₈₆N₀.₁ and monolayer WS₂, with two interfaces", "formula": "Sr53W12Zn6H8N6O54S24", "method": "A stack is periodic, with one perfect trigonal prismatic sheet of 12 formula units between the two faces of a film of the insulator. The film was melted and quenched alone by the learned potential PET-MAD, with every mass set to 25 u, and four hydrogens on each face, which extra anions balance (two H₂O in an oxide). Restraints kept it within 21 Å, the anions apart, and each hydrogen on an anion near its face. That potential, with D3's dispersion, laid the sheet on the film and set the stack's height. Then r²SCAN+rVV10 relaxed its atoms for up to about eight steps at Γ, and r²SCAN at one other k-point lined up the sheet and the film's middle by the potentials at their atoms. The insulator's edges are medians over 6 cells of the glass alone, which PET-MAD quenched and r²SCAN relaxed. They are from PBE0 with 1/ε∞ of exact exchange, in one snapshot of PET-MAD's zero-point and 300 K vibrations. The sheet is cut from the 2H crystal, as r²SCAN+rVV10 relaxes that. Its edges are the free sheet's in HSE06, each moved as spin–orbit coupling moves r²SCAN's. The code is our DFT code, but for the crystal, the spin–orbit shifts and the glass's ε∞, which are VASP's.", "check_against_measurements": {"summary": "This method failed its check, against 20 barriers for holes by photoemission on MoS₂ and WS₂ of one or more layers. A change of insulator was 1.31 eV off (root mean square), where 0.5 was allowed and predicting no change gives 1.28. The values were 1.0 eV off, and the worst, one each of TiO₂ and ZnO, 2.5 eV. Three changes of channel on silica were 0.95 eV off, against 0.57. Six conduction edges by internal photoemission were from 0.4 eV too low to 1.4 eV too high. These figures are from before hydrogen was tethered to the anions in the melt. The channel's gap, which the barrier for electrons subtracts, is unchecked, as are the density, the permittivity and the bonds.", "properties": {}}, "caveats": ["The barriers rest on the dipoles of the film's faces, which the potential and the assumed amount of hydrogen set, and the standard errors leave that out. The potential feels no long-range field, and nothing keeps a film unpolarised. So a stack's barriers are for the film's middle, between faces whose own can differ by 2 eV. An insulator that is grown on a sheet may meet it quite differently, and its screening of the sheet's gap isn't included.", "A stack has a gap if r²SCAN gives it over 0.3 eV at its one k-point. The others are averaged in, and the mean is unsound if they are the majority.", "By our own rule, a cell is partly crystallised if its cations' strongest Bragg peak is over half a perfect crystal's. Glassy ones have 0.15 to 0.4 of it, and some lie between.", "The hybrid's gaps of these glasses can miss those of real films by about 2 eV either way. Silica's is 9.9 eV against a measured 8.9 (Afanas'ev and Stesmans, 2000).", "The quick quench leaves defects in some films, such as molecules of water, or silicon with under four anions."], "this_stack": {"electron_barrier_ev": null, "hole_barrier_ev": null, "r2scan_gap_at_one_k_point_ev": 0.057}, "mean_of_all_stacks": {"electron_barrier_ev": null, "hole_barrier_ev": null, "percent_with_a_gap": 6.25}, "partly_crystallised": true, "strongest_bragg_peak_of_the_cations": 0.523, "closest_pair_across_without_hydrogen": {"atoms": "S–Sr", "angstrom": 3.07}, "hydrogens_on_no_anion": 0, "quench_ps": 15.0, "structure_from_learned_potential": {"lattice_angstrom": [[10.97, 0.0, 0.0], [-5.485, 9.5, 0.0], [0.0, 0.0, 28.05]], "sites_fractional": [["W", 0.1904, 0.6876, 0.0552], ["S", 0.858, 0.3552, 0.0004], ["S", 0.8545, 0.3518, 0.1105], ["W", 0.3558, 0.0204, 0.0535], ["S", 0.024, 0.687, 0.9996], ["S", 0.023, 0.6882, 0.1107], ["W", 0.1875, 0.1852, 0.0533], ["S", 0.8565, 0.8537, 0.9973], ["S", 0.8541, 0.8521, 0.1092], ["W", 0.3562, 0.5206, 0.0532], ["S", 0.0219, 0.188, 0.9978], ["S", 0.0226, 0.185, 0.11], ["W", 0.5221, 0.8536, 0.0533], ["S", 0.1875, 0.5201, 0.9993], ["S", 0.191, 0.5202, 0.1101], ["W", 0.5239, 0.3527, 0.0528], ["S", 0.1886, 0.0191, 0.9975], ["S", 0.1895, 0.021, 0.1093], ["W", 0.6897, 0.6865, 0.0525], ["S", 0.3559, 0.3535, 0.998], ["S", 0.3567, 0.3524, 0.108], ["W", 0.8565, 0.02, 0.0535], ["S", 0.522, 0.6868, 0.9969], ["S", 0.523, 0.6868, 0.1078], ["W", 0.6881, 0.1859, 0.054], ["S", 0.3549, 0.8526, 0.9984], ["S", 0.3577, 0.8556, 0.11], ["W", 0.8568, 0.5208, 0.0549], ["S", 0.5234, 0.1861, 0.9972], ["S", 0.5221, 0.1871, 0.1091], ["W", 0.0224, 0.854, 0.054], ["S", 0.6917, 0.5198, 0.9974], ["S", 0.6889, 0.5195, 0.1079], ["W", 0.0233, 0.3524, 0.0552], ["S", 0.6897, 0.0203, 0.9977], ["S", 0.6887, 0.0189, 0.1091], ["O", 0.7207, 0.7611, 0.2924], ["Sr", 0.3491, 0.298, 0.8874], ["O", 0.1778, 0.9076, 0.6323], ["N", 0.5631, 0.564, 0.8814], ["Sr", 0.1701, 0.6568, 0.2408], ["Zn", 0.838, 0.6346, 0.5337], ["O", 0.8543, 0.7901, 0.5717], ["N", 0.9712, 0.6054, 0.6841], ["O", 0.0469, 0.0864, 0.2907], ["O", 0.709, 0.028, 0.5997], ["Sr", 0.9548, 0.1615, 0.6129], ["Sr", 0.4088, 0.3673, 0.3824], ["Sr", 0.3658, 0.1504, 0.6303], ["O", 0.9012, 0.5765, 0.2537], ["Sr", 0.7445, 0.7171, 0.3827], ["O", 0.016, 0.9028, 0.7429], ["O", 0.3061, 0.1074, 0.3668], ["O", 0.2291, 0.9019, 0.2651], ["O", 0.5104, 0.4831, 0.5662], ["Sr", 0.2281, 0.558, 0.4185], ["O", 0.369, 0.4093, 0.2904], ["O", 0.9713, 0.4558, 0.8209], ["O", 0.6365, 0.1519, 0.4479], ["Sr", 0.6701, 0.1423, 0.5362], ["Sr", 0.8862, 0.226, 0.4203], ["N", 0.5639, 0.2453, 0.2367], ["Sr", 0.9876, 0.2157, 0.8544], ["Sr", 0.9464, 0.6528, 0.7811], ["Sr", 0.1967, 0.1473, 0.7728], ["O", 0.2555, 0.5196, 0.5098], ["Sr", 0.0444, 0.7456, 0.4488], ["O", 0.4322, 0.1254, 0.5449], ["O", 0.6853, 0.3053, 0.6499], ["Sr", 0.4861, 0.9619, 0.7833], ["Sr", 0.6245, 0.7906, 0.5945], ["Sr", 0.2343, 0.5767, 0.8187], ["Zn", 0.7521, 0.6357, 0.8811], ["Zn", 0.6166, 0.2082, 0.3474], ["N", 0.6555, 0.393, 0.357], ["O", 0.1988, 0.4073, 0.8897], ["O", 0.9673, 0.4871, 0.4317], ["O", 0.2324, 0.7972, 0.7954], ["Sr", 0.4496, 0.6203, 0.6999], ["O", 0.6839, 0.7357, 0.676], ["Sr", 0.121, 0.3511, 0.3134], ["O", 0.1978, 0.6115, 0.3294], ["O", 0.728, 0.0365, 0.2348], ["Sr", 0.6635, 0.8077, 0.2088], ["O", 0.163, 0.3449, 0.782], ["Sr", 0.9333, 0.8166, 0.661], ["O", 0.2458, 0.6951, 0.8964], ["Zn", 0.8838, 0.4341, 0.6494], ["Sr", 0.9866, 0.5296, 0.9016], ["Sr", 0.6297, 0.4779, 0.2754], ["N", 0.9462, 0.7321, 0.8735], ["Sr", 0.6563, 0.5095, 0.6325], ["O", 0.8198, 0.9596, 0.839], ["Sr", 0.569, 0.299, 0.7284], ["Sr", 0.5174, 0.5092, 0.7976], ["O", 0.075, 0.6996, 0.5345], ["Sr", 0.6929, 0.3076, 0.831], ["O", 0.0923, 0.4101, 0.2331], ["Sr", 0.9761, 0.828, 0.2804], ["Sr", 0.3819, 0.0886, 0.4533], ["O", 0.1337, 0.0814, 0.8594], ["Sr", 0.767, 0.0146, 0.3164], ["Sr", 0.0706, 0.0456, 0.3874], ["O", 0.4249, 0.0492, 0.7074], ["Sr", 0.3381, 0.7671, 0.5229], ["O", 0.79, 0.6725, 0.4676], ["Sr", 0.8426, 0.932, 0.4934], ["Zn", 0.9525, 0.9067, 0.8599], ["Sr", 0.7097, 0.4073, 0.4463], ["O", 0.5052, 0.7394, 0.7827], ["O", 0.3045, 0.8255, 0.4404], ["O", 0.5409, 0.0109, 0.334], ["O", 0.9998, 0.7802, 0.3612], ["O", 0.7042, 0.1789, 0.764], ["O", 0.8918, 0.1148, 0.6966], ["O", 0.8139, 0.9671, 0.4032], ["O", 0.4305, 0.255, 0.8107], ["O", 0.1471, 0.2988, 0.4027], ["Sr", 0.561, 0.904, 0.4225], ["Sr", 0.9286, 0.512, 0.3451], ["Sr", 0.4488, 0.6602, 0.3123], ["Zn", 0.5187, 0.33, 0.5342], ["Sr", 0.2891, 0.4367, 0.5985], ["Sr", 0.7996, 0.9143, 0.7503], ["Sr", 0.591, 0.8099, 0.8714], ["O", 0.454, 0.3398, 0.4675], ["O", 0.5786, 0.5567, 0.2006], ["Sr", 0.9567, 0.3292, 0.7415], ["O", 0.5827, 0.8377, 0.5065], ["Sr", 0.8333, 0.2846, 0.2343], ["O", 0.8716, 0.2681, 0.3267], ["Sr", 0.6539, 0.0819, 0.6752], ["Sr", 0.1999, 0.8539, 0.7155], ["O", 0.1744, 0.1839, 0.5814], ["Sr", 0.321, 0.1577, 0.2819], ["Sr", 0.4864, 0.9861, 0.2384], ["O", 0.8153, 0.2648, 0.8979], ["O", 0.0203, 0.4085, 0.6103], ["O", 0.4172, 0.7212, 0.2296], ["Sr", 0.1257, 0.9489, 0.5544], ["Sr", 0.2235, 0.9001, 0.869], ["Sr", 0.5224, 0.5908, 0.4867], ["O", 0.5017, 0.0021, 0.8693], ["O", 0.9269, 0.1925, 0.5057], ["N", 0.4875, 0.6359, 0.398], ["Sr", 0.2733, 0.8703, 0.3495], ["O", 0.7443, 0.4263, 0.5358], ["O", 0.4357, 0.3914, 0.6775], ["O", 0.7102, 0.4952, 0.7796], ["Sr", 0.1814, 0.2577, 0.4937], ["Sr", 0.3237, 0.4682, 0.2069], ["O", 0.3767, 0.6809, 0.6261], ["O", 0.1065, 0.0028, 0.4699], ["Sr", 0.9935, 0.4435, 0.5242], ["Sr", 0.1506, 0.6734, 0.6192], ["H", 0.0122, 0.107, 0.262], ["H", 0.5457, 0.2641, 0.2022], ["H", 0.6025, 0.509, 0.1769], ["H", 0.8716, 0.5641, 0.2208], ["H", 0.5605, 0.0622, 0.8944], ["H", 0.2389, 0.4775, 0.9143], ["H", 0.7779, 0.2143, 0.9271], ["H", 0.2878, 0.7125, 0.9275]]}, "structure_after_r2scan": {"lattice_angstrom": [[10.97, 0.0, 0.0], [-5.485, 9.5, 0.0], [0.0, 0.0, 28.05]], "sites_fractional": [["W", 0.2646, 0.7128, 0.0528], ["S", 0.9324, 0.3788, 0.9986], ["S", 0.9296, 0.3779, 0.1086], ["W", 0.4294, 0.0469, 0.0522], ["S", 0.0965, 0.7139, 0.9974], ["S", 0.0968, 0.714, 0.1087], ["W", 0.2621, 0.2112, 0.0519], ["S", 0.9305, 0.8794, 0.9948], ["S", 0.9278, 0.8776, 0.1091], ["W", 0.4276, 0.545, 0.0514], ["S", 0.0958, 0.2125, 0.9961], ["S", 0.0967, 0.2109, 0.1088], ["W", 0.5955, 0.8786, 0.0515], ["S", 0.2627, 0.5465, 0.9962], ["S", 0.2645, 0.5479, 0.1087], ["W", 0.595, 0.3772, 0.0518], ["S", 0.2628, 0.0451, 0.9954], ["S", 0.2629, 0.0463, 0.1086], ["W", 0.7652, 0.7145, 0.051], ["S", 0.4298, 0.3792, 0.9955], ["S", 0.4274, 0.3772, 0.1074], ["W", 0.9315, 0.043, 0.0522], ["S", 0.5957, 0.7118, 0.9948], ["S", 0.5961, 0.7123, 0.1061], ["W", 0.7591, 0.2123, 0.0524], ["S", 0.4289, 0.8793, 0.996], ["S", 0.4313, 0.8809, 0.1085], ["W", 0.9296, 0.5459, 0.053], ["S", 0.5938, 0.2114, 0.9957], ["S", 0.5943, 0.2121, 0.1087], ["W", 0.0942, 0.8812, 0.0524], ["S", 0.7636, 0.5451, 0.9955], ["S", 0.7626, 0.5464, 0.1076], ["W", 0.101, 0.3802, 0.0532], ["S", 0.7643, 0.0465, 0.9964], ["S", 0.7632, 0.045, 0.1074], ["O", 0.7027, 0.7514, 0.293], ["Sr", 0.313, 0.2896, 0.8885], ["O", 0.1514, 0.9036, 0.6341], ["N", 0.5373, 0.5548, 0.8861], ["Sr", 0.1553, 0.6458, 0.2416], ["Zn", 0.7897, 0.6175, 0.535], ["O", 0.8324, 0.7818, 0.5721], ["N", 0.9524, 0.6019, 0.6861], ["O", 0.0301, 0.0753, 0.2911], ["O", 0.6903, 0.0224, 0.5993], ["Sr", 0.9356, 0.1582, 0.6136], ["Sr", 0.3899, 0.3566, 0.3828], ["Sr", 0.3398, 0.1446, 0.6299], ["O", 0.8857, 0.5647, 0.2534], ["Sr", 0.728, 0.7101, 0.3831], ["O", 0.9872, 0.8942, 0.7448], ["O", 0.2888, 0.0984, 0.3667], ["O", 0.2111, 0.8903, 0.266], ["O", 0.5034, 0.4855, 0.5664], ["Sr", 0.2064, 0.5482, 0.4188], ["O", 0.3578, 0.4032, 0.2896], ["O", 0.942, 0.4489, 0.8215], ["O", 0.6152, 0.1437, 0.4464], ["Sr", 0.6511, 0.1338, 0.5349], ["Sr", 0.868, 0.2193, 0.4202], ["N", 0.5404, 0.2328, 0.2343], ["Sr", 0.9548, 0.2098, 0.8542], ["Sr", 0.9201, 0.6459, 0.7818], ["Sr", 0.1667, 0.14, 0.7743], ["O", 0.2395, 0.5096, 0.5093], ["Sr", 0.0237, 0.7356, 0.4513], ["O", 0.4115, 0.118, 0.546], ["O", 0.669, 0.3026, 0.6537], ["Sr", 0.4613, 0.952, 0.7829], ["Sr", 0.6034, 0.7835, 0.5944], ["Sr", 0.205, 0.5689, 0.8168], ["Zn", 0.7271, 0.6306, 0.8861], ["Zn", 0.5896, 0.1959, 0.3493], ["N", 0.6376, 0.3854, 0.3572], ["O", 0.1633, 0.4015, 0.8907], ["O", 0.948, 0.4796, 0.4322], ["O", 0.2053, 0.7924, 0.7967], ["Sr", 0.422, 0.6086, 0.7002], ["O", 0.6584, 0.727, 0.6774], ["Sr", 0.1077, 0.3425, 0.3129], ["O", 0.1804, 0.6008, 0.3286], ["O", 0.7114, 0.0293, 0.235], ["Sr", 0.6491, 0.7996, 0.2113], ["O", 0.1273, 0.3315, 0.7839], ["Sr", 0.9096, 0.8164, 0.6611], ["O", 0.2343, 0.6951, 0.8947], ["Zn", 0.8668, 0.4309, 0.6497], ["Sr", 0.9676, 0.5264, 0.9012], ["Sr", 0.6137, 0.4693, 0.2761], ["N", 0.9209, 0.7259, 0.8778], ["Sr", 0.635, 0.5038, 0.6366], ["O", 0.7889, 0.951, 0.8402], ["Sr", 0.5394, 0.2849, 0.7299], ["Sr", 0.4945, 0.5023, 0.8003], ["O", 0.078, 0.7004, 0.5357], ["Sr", 0.6645, 0.2995, 0.8325], ["O", 0.0839, 0.401, 0.2307], ["Sr", 0.9599, 0.8175, 0.2804], ["Sr", 0.3592, 0.0783, 0.4546], ["O", 0.1042, 0.0739, 0.8608], ["Sr", 0.7522, 0.0093, 0.3171], ["Sr", 0.0517, 0.0359, 0.3873], ["O", 0.403, 0.0382, 0.708], ["Sr", 0.3222, 0.7602, 0.5221], ["O", 0.7654, 0.6628, 0.4679], ["Sr", 0.8227, 0.9255, 0.4937], ["Zn", 0.9231, 0.8999, 0.8615], ["Sr", 0.6888, 0.3982, 0.4463], ["O", 0.4743, 0.725, 0.7849], ["O", 0.2847, 0.8162, 0.4394], ["O", 0.522, 0.0012, 0.3336], ["O", 0.9817, 0.7709, 0.3617], ["O", 0.6768, 0.1701, 0.766], ["O", 0.8641, 0.1032, 0.6973], ["O", 0.7955, 0.9599, 0.4032], ["O", 0.4003, 0.2493, 0.8126], ["O", 0.1285, 0.2901, 0.4019], ["Sr", 0.5422, 0.8978, 0.4221], ["Sr", 0.9106, 0.5031, 0.3454], ["Sr", 0.4321, 0.6539, 0.3133], ["Zn", 0.4995, 0.3228, 0.5352], ["Sr", 0.274, 0.4325, 0.5961], ["Sr", 0.7714, 0.9042, 0.751], ["Sr", 0.5577, 0.803, 0.8714], ["O", 0.4332, 0.3307, 0.4683], ["O", 0.5818, 0.553, 0.1978], ["Sr", 0.9237, 0.3159, 0.7423], ["O", 0.5668, 0.8315, 0.5056], ["Sr", 0.8221, 0.2789, 0.2349], ["O", 0.8613, 0.2629, 0.3243], ["Sr", 0.6302, 0.0739, 0.6743], ["Sr", 0.173, 0.8505, 0.717], ["O", 0.1541, 0.1777, 0.5808], ["Sr", 0.3004, 0.1456, 0.2817], ["Sr", 0.4703, 0.9782, 0.241], ["O", 0.7907, 0.2669, 0.9006], ["O", 0.0025, 0.4057, 0.6107], ["O", 0.4036, 0.7088, 0.2298], ["Sr", 0.1029, 0.9371, 0.5544], ["Sr", 0.2036, 0.8987, 0.8693], ["Sr", 0.4993, 0.5815, 0.486], ["O", 0.4798, 0.0017, 0.8688], ["O", 0.9063, 0.1875, 0.5053], ["N", 0.4677, 0.6275, 0.3978], ["Sr", 0.253, 0.8589, 0.3508], ["O", 0.7245, 0.4162, 0.5352], ["O", 0.4115, 0.3832, 0.6777], ["O", 0.6833, 0.4862, 0.7795], ["Sr", 0.1595, 0.2479, 0.4934], ["Sr", 0.3167, 0.4576, 0.2075], ["O", 0.357, 0.6728, 0.6256], ["O", 0.0859, 0.993, 0.4698], ["Sr", 0.9752, 0.441, 0.5249], ["Sr", 0.1351, 0.6724, 0.6204], ["H", 0.9954, 0.0955, 0.2621], ["H", 0.5303, 0.2781, 0.2034], ["H", 0.6085, 0.5046, 0.1753], ["H", 0.8537, 0.5618, 0.221], ["H", 0.5422, 0.0607, 0.8936], ["H", 0.2146, 0.4771, 0.9129], ["H", 0.7526, 0.2141, 0.9295], ["H", 0.2697, 0.7022, 0.9265]]}, "definitions": "The barrier for holes is the channel's valence edge less the insulator's, and that for electrons is the insulator's conduction edge less the channel's. By our own rule, the glass's valence edge passes over one filled level for every 20 anions, which in oxides usually puts it 0.2 to 0.7 eV under the highest, and with nitrogen can put it further. Its conduction edge passes over up to as many empty levels that are spread over fewer than ten atoms.", "notes_on_the_results": {"why_null": "Most of this design's stacks have no gap, so charge can cross their interfaces and pin the line-up. The mean barriers are left null, as are those of each stack with no gap."}, "run_times": ["r²SCAN and HSE06 on the channel in our DFT code, 2 runs (3 to 12 atoms): 22 to 28 s each on 16 vCPUs (AMD EPYC, Intel Xeon).", "melt, quench and vibrations of the glass with PET-MAD, 6 runs (104 atoms): 2,010 to 2,328 s each on 4 vCPUs (AMD EPYC).", "r²SCAN relaxation of the glass in our DFT code, 6 runs (104 atoms): 210 to 1,118 s each on 16 vCPUs (AMD EPYC, Intel Xeon).", "levels of the glass in our DFT code, once with HSE06 and twice with dielectric-dependent PBE0, 6 runs (104 atoms): 412 to 640 s each on 16 vCPUs (AMD EPYC, Intel Xeon).", "melt and quench of the film with PET-MAD, 16 runs (127 atoms): 1,657 to 3,925 s each on 4 vCPUs (AMD EPYC).", "relaxation of the sheet on the film with PET-MAD and D3, 16 runs (163 atoms): 245 to 634 s each on 4 vCPUs (AMD EPYC).", "r²SCAN+rVV10 relaxation of the stack in our DFT code, 16 runs (163 atoms): 104 to 286 s each on 16 vCPUs (AMD EPYC, Intel Xeon)."]}